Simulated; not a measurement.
{"formula": "NaAsF6", "space_group": "Fm-3m", "property": "elastic stiffness", "method": {"name": "r²SCAN, from the stresses under strains of about 1% with the atoms relaxed, at 0 K", "program": "dft", "known_error": "In our tests of r²SCAN on semiconductors and insulators without moments, the bulk modulus was typically 6% from the measured one (167 crystals), and the shear modulus 4%, mostly too high (57)."}, "notes": ["The constants are the independent ones, in Voigt's notation.", "The first three moduli are a polycrystal's, as Hill's means of Reuss's and Voigt's bounds, and they give the sound speeds and the Debye temperature. The hydrostatic bulk modulus is a single crystal's, in the limit of zero pressure. The minimum conductivity is Cahill's estimate of what vibrations alone would carry in the same solid fully disordered, at high temperature, and isn't the crystal's.", "An elastically stable crystal can still have unstable vibrations.", "The remaining notes are on the crystal's structure and ground state.", "A real form can lie above another if it is made at high pressure or temperature. DFT can also misrank two forms, as r²SCAN puts rutile above anatase, and hcp Co above bcc.", "The gap of a halide in r²SCAN is typically 25 to 35% too narrow, by our tests."], "caution": "Some of these results are doubtful; see the notes after them.", "structure": {"cell": {"a": 8.009}, "sites": [["Na", "4a", 0, 0, 0], ["As", "4b", 0.5, 0.5, 0.5], ["F", "24e", 0.2833, 0, 0]], "relaxed_in": "r²SCAN", "starting_structure": "a calculated one from the Materials Project"}, "values": {"bulk_modulus_GPa": 25.8, "shear_modulus_GPa": 10.6, "young_modulus_GPa": 28.0, "poisson_ratio": 0.32, "elastically_stable": true, "elastic_constants_GPa": {"C11": 66.4, "C12": 5.4, "C44": 4.3}, "density_g_per_cm3": 2.74, "hydrostatic_bulk_modulus_GPa": 25.8, "bulk_modulus_bounds_GPa": [25.8, 25.8], "shear_modulus_bounds_GPa": [6.4, 14.8], "universal_anisotropy_index": 6.5, "bulk_over_shear_modulus": 2.43, "young_moduli_along_x_y_z_GPa": [65.6, 65.6, 65.6], "linear_compressibilities_along_x_y_z_per_TPa": [13.0, 13.0, 13.0], "longitudinal_sound_speed_km_per_s": 3.82, "transverse_sound_speed_km_per_s": 1.97, "mean_sound_speed_km_per_s": 2.2, "debye_temperature_K": 260, "minimum_lattice_thermal_conductivity_W_per_m_K": 0.68}, "ground_state": {"method": "r²SCAN", "program": "dft", "energy_above_hull_meV_per_atom": 10, "magnetic_order": "none"}, "notes_on_the_results": {"notes": ["The crystal is so anisotropic that its polycrystal's shear modulus, and what follows from that, is only a rough guide.", "The remaining notes are on the crystal's structure and ground state.", "The crystal lies 10 meV per atom above another structure of this formula, one from the Materials Project in space group R-3."]}, "run_times": {"this_property": ["r²SCAN relaxation in a fixed cell for the elastic constants, 3 runs (8 atoms, 5×5×5 k-mesh): from 3 s (1 step) to 14 s (3 steps) on 4 vCPUs, summing to 29 s."]}}